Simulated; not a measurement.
{"formula": "ZrAgInGa", "space_group": "Pmmm", "property": "electric field gradients and quadrupole couplings", "method": {"name": "r²SCAN", "program": "dft", "known_error": "In our tests on 74 crystals, 83 quadrupole couplings of various elements lay typically 10% from the measured ones, and within 25% four times in five, though small ones can be far off."}, "notes": ["The gradients are for atoms at rest. Vzz is the tensor's principal value of largest size. A coupling is the size of eQVzz/h, for the isotope's tabulated quadrupole moment Q (Stone, IAEA, INDC(NDS)-0833, 2021).", "Spin–orbit coupling is left out, which can move the gradients at and beside In. In our tests it moved some heavy elements' by next to nothing, and Bi's in Bi₂Se₃ by over half."], "caution": "Some of these results are doubtful; see the notes after them.", "values": {"sites": {"Zr": {"Vzz_1e21_V_per_m2": -2.3, "asymmetry": 0.85, "isotope": "91Zr", "quadrupole_coupling_size_MHz": 9.79, "highest_NQR_line_MHz": 2.65}, "Ag": {"Vzz_1e21_V_per_m2": 5.83, "asymmetry": 0.06}, "In": {"Vzz_1e21_V_per_m2": 13.6, "asymmetry": 0.48, "isotope": "115In", "quadrupole_coupling_size_MHz": 255, "highest_NQR_line_MHz": 41.7}, "Ga": {"Vzz_1e21_V_per_m2": 10.6, "asymmetry": 0.28, "Vzz_axis": "along c", "isotope": "69Ga", "quadrupole_coupling_size_MHz": 43.7, "highest_NQR_line_MHz": 22.1}}}, "structure": {"cell": {"a": 4.115, "b": 4.158, "c": 4.478}, "sites": [["Zr", "1a", 0, 0, 0], ["Ag", "1g", 0, 0.5, 0.5], ["In", "1d", 0.5, 0, 0.5], ["Ga", "1f", 0.5, 0.5, 0]], "relaxed_in": "r²SCAN", "starting_structure": "a calculated one from the Alexandria database"}, "ground_state": {"method": "r²SCAN", "program": "dft", "energy_above_hull_meV_per_atom": 61, "magnetic_order": "none"}, "notes_on_the_results": {"notes": ["By Löwdin's projections, Ga's p orbital along the axis of Vzz holds 0.65 electrons, and the two across it 0.87 each on average. These counts move charge from anions to cations, so they compare only between sites with like neighbours, and to about 0.03 electron. In our tests such counts followed large changes of a gradient, but not always those of about 10%.", "At Zr, Ag and In, a coarser mesh of k-points may change the gradient by up to a quarter, or by 0.04 × 10²¹ V/m² where it is small.", "Where the asymmetry is near 1, Vzz's sign and axis say little."]}, "run_times": {"this_property": ["r²SCAN single point with electric field gradients, 2 runs (4 atoms): 14 s (5,096 k-points) and 27 s (12,996 k-points) on 16 vCPUs (AMD EPYC).", "r²SCAN single point (4 atoms, 2,560 k-points): 40 s on 4 vCPUs (AMD EPYC).", "Together these used 14 vCPU-minutes."]}}